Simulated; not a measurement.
{"series": "interstitial O in a stack of amorphous SiO₂ on monolayer MoS₂, by its depth at interface 1, monolayer MoS₂ under amorphous SiO₂", "what_changes": "its depth, and with it the local bonds and strain, and the potential of any built-in field, which in a glass is an accident of this small cell", "about": "These values are gathered from the members' own records, and the series may have further members that aren't given here. A pair of members is compared in the methods that have both. The methods disagree on it if two put it in opposite orders, each by more than any stated margin, and it's otherwise too close to tell if one is within that margin. Signs are counted likewise. A percentage is null where the mean size is within the margin. Agreement between methods doesn't show that they're right.", "quantities": [{"quantity": "the formation energy of charge 0, in eV, with atoms exchanged with their elements", "methods_and_checks": ["Plane-wave PAW DFT, with waves that fade out about a cutoff of 510 eV and end at 561, the one k-point (¼, ¼, ¼) and 0.01 eV of Gaussian smearing. The meta-GGA r²SCAN and the screened hybrid HSE06 each relaxed all the atoms, at a fixed lattice. In this stack r²SCAN has rVV10 and HSE06 has D3(BJ), and the others have no dispersion. In the model that corrects for periodic images, the sheet has its bulk crystal's permittivities over one layer's spacing, and a further 0.6 Å of vacuum, with smoothed edges, parts it from the insulator on each side. That width was fitted to the far atoms' potentials in 58 charged states of such stacks with glasses, and in five with h-BN. Each cell is a periodic stack of 200 to 350 atoms or so, and a charge's images are corrected for in a model of layered dielectrics. Each charge has the lowest form that a search found near that site with the charge kept at the defect. Where a level lies outside the stack's gap, one of its charges is only metastable, and may lie several eV over a form that gives its carrier to the bands. A layer's band edges are calculated apart, in the same functional on a k-mesh, and lined up by the potential at its inner atoms. They are the bulk material's, and lack a thin layer's confinement, though a monolayer's are those of the lone sheet. A crystal's have r²SCAN's shift from spin–orbit coupling, which nothing else has, and a glass's lie in the tails of its bands. Against 10 measured levels of dangling bonds at Si and SiC under SiO₂, HSE06 was 0.58 eV off on average (28% of the gap). That failed our check, as it did no better between like cases than predicting no change. On Si its +1/0 levels were on average 0.31 eV too low (28%), and its 0/−1 levels 0.13 eV too high (12%). On SiC those of a C adatom over a second-layer C, which may not be the measured centre, were 2.01 eV too high (62%). Against 46 measured levels of main-group defects in bulk crystals, placed in the middle of such stacks' channels, HSE06 gave a value for 43, and was 0.13 eV off on average (7% of the gap). That missed our marks, but beat predicting no change between like cases. Against 24 measured levels of transition metals placed likewise, HSE06 was 0.18 eV off on average (13% of the gap). That passed our check. Against 9 measured levels in insulators, which are less surely assigned, HSE06 gave a value for 7, and was 0.54 eV off on average (8% of the insulator's calculated gap), mostly too low. That missed our marks, but beat predicting no change between like cases. Against 36 measured valence offsets at insulators, HSE06 was 0.73 eV off on average (36% of their size), mostly too low. That missed our marks, but beat predicting no change between like cases. HSE06's isotropic hyperfine couplings were a median of 22% from 9 measured ones. That missed our marks, but beat predicting no change between like cases."], "members": [{"member": "0.2 Å into the monolayer MoS₂ from interface 1, monolayer MoS₂ under amorphous SiO₂ (started beside O130)", "note": "In HSE06's charge −2 the whole sheet has slid along the film, as only so small a cell allows. That is in its energy. In a cell of twice the area, charge −1 didn't stay at the defect or gave no result, so it may be bound only by the small cell.", "HSE06": -0.74, "HISS": -0.56, "r²SCAN": -0.78}, {"member": "0.2 Å into the monolayer MoS₂ from interface 1, monolayer MoS₂ under amorphous SiO₂ (started beside S10)", "note": "In HSE06's charge −2 the whole sheet has slid along the film, as only so small a cell allows. That is in its energy. In a cell of twice the area, charge −1 didn't stay at the defect or gave no result, so it may be bound only by the small cell.", "HSE06": -0.75, "HISS": -0.57, "r²SCAN": -0.8}, {"member": "0.1 Å into the monolayer MoS₂ from interface 1, monolayer MoS₂ under amorphous SiO₂ (started beside O149)", "note": "In HSE06's charge −2 the whole sheet has slid along the film, as only so small a cell allows. That is in its energy. In a cell of twice the area, charge −1 didn't stay at the defect or gave no result, so it may be bound only by the small cell.", "HSE06": -0.75, "HISS": -0.57, "r²SCAN": -0.8}, {"member": "0.1 Å into the monolayer MoS₂ from interface 1, monolayer MoS₂ under amorphous SiO₂ (started beside O106)", "note": "In HSE06's charge −2 the whole sheet has slid along the film, as only so small a cell allows. That is in its energy. In a cell of twice the area, charge −1 didn't stay at the defect or gave no result, so it may be bound only by the small cell.", "HSE06": -0.75, "HISS": -0.57, "r²SCAN": -0.8}, {"member": "7.8 Å into the amorphous SiO₂ from interface 2, monolayer MoS₂ over amorphous SiO₂ (started beside O97)", "note": "Its own record counts from the other face of monolayer MoS₂, whose edge differs by -0.01 eV in HSE06.", "HSE06": 1.35, "HISS": 1.52, "r²SCAN": 1.25}], "agreement": {"margin": 0.05, "all methods": {"on_each_member's_sign": {"agree": 5, "disagree": 0}, "on_each_pair's_order": {"agree": 4, "disagree": 0, "too_close_to_tell": 6}}, "HISS against HSE06": {"on_each_member's_sign": {"agree": 5, "disagree": 0}, "on_each_pair's_order": {"agree": 4, "disagree": 0, "too_close_to_tell": 6}, "mean_difference": 0.178, "mean_absolute_difference_as_percent_of_the_mean_size": 20.5, "mean_absolute_difference_in_changes_between_members_as_percent_of_their_mean_size": 0.5}, "r²SCAN against HSE06": {"on_each_member's_sign": {"agree": 5, "disagree": 0}, "on_each_pair's_order": {"agree": 4, "disagree": 0, "too_close_to_tell": 6}, "mean_difference": -0.058, "mean_absolute_difference_as_percent_of_the_mean_size": 6.7, "mean_absolute_difference_in_changes_between_members_as_percent_of_their_mean_size": 2.9}}}, {"quantity": "the level 0/−1, in eV over the valence edge of monolayer MoS₂", "methods_and_checks": ["Plane-wave PAW DFT, with waves that fade out about a cutoff of 510 eV and end at 561, the one k-point (¼, ¼, ¼) and 0.01 eV of Gaussian smearing. The meta-GGA r²SCAN and the screened hybrid HSE06 each relaxed all the atoms, at a fixed lattice. In this stack r²SCAN has rVV10 and HSE06 has D3(BJ), and the others have no dispersion. In the model that corrects for periodic images, the sheet has its bulk crystal's permittivities over one layer's spacing, and a further 0.6 Å of vacuum, with smoothed edges, parts it from the insulator on each side. That width was fitted to the far atoms' potentials in 58 charged states of such stacks with glasses, and in five with h-BN. Each cell is a periodic stack of 200 to 350 atoms or so, and a charge's images are corrected for in a model of layered dielectrics. Each charge has the lowest form that a search found near that site with the charge kept at the defect. Where a level lies outside the stack's gap, one of its charges is only metastable, and may lie several eV over a form that gives its carrier to the bands. A layer's band edges are calculated apart, in the same functional on a k-mesh, and lined up by the potential at its inner atoms. They are the bulk material's, and lack a thin layer's confinement, though a monolayer's are those of the lone sheet. A crystal's have r²SCAN's shift from spin–orbit coupling, which nothing else has, and a glass's lie in the tails of its bands. Against 10 measured levels of dangling bonds at Si and SiC under SiO₂, HSE06 was 0.58 eV off on average (28% of the gap). That failed our check, as it did no better between like cases than predicting no change. On Si its +1/0 levels were on average 0.31 eV too low (28%), and its 0/−1 levels 0.13 eV too high (12%). On SiC those of a C adatom over a second-layer C, which may not be the measured centre, were 2.01 eV too high (62%). Against 46 measured levels of main-group defects in bulk crystals, placed in the middle of such stacks' channels, HSE06 gave a value for 43, and was 0.13 eV off on average (7% of the gap). That missed our marks, but beat predicting no change between like cases. Against 24 measured levels of transition metals placed likewise, HSE06 was 0.18 eV off on average (13% of the gap). That passed our check. Against 9 measured levels in insulators, which are less surely assigned, HSE06 gave a value for 7, and was 0.54 eV off on average (8% of the insulator's calculated gap), mostly too low. That missed our marks, but beat predicting no change between like cases. Against 36 measured valence offsets at insulators, HSE06 was 0.73 eV off on average (36% of their size), mostly too low. That missed our marks, but beat predicting no change between like cases. HSE06's isotropic hyperfine couplings were a median of 22% from 9 measured ones. That missed our marks, but beat predicting no change between like cases."], "members": [{"member": "in charge 0, 0.2 Å into the monolayer MoS₂ from interface 1, monolayer MoS₂ under amorphous SiO₂; in charge −1, 0.1 Å into the monolayer MoS₂ from interface 1, monolayer MoS₂ under amorphous SiO₂ (started beside O130)", "note": "In HSE06's charge −2 the whole sheet has slid along the film, as only so small a cell allows. That is in its energy. In a cell of twice the area, charge −1 didn't stay at the defect or gave no result, so it may be bound only by the small cell.", "HSE06": 2.3, "r²SCAN": 2.03}, {"member": "in charge 0, 0.1 Å into the monolayer MoS₂ from interface 1, monolayer MoS₂ under amorphous SiO₂; in charge −1, 0.1 Å into the monolayer MoS₂ from interface 1, monolayer MoS₂ under amorphous SiO₂ (started beside O106)", "note": "In HSE06's charge −2 the whole sheet has slid along the film, as only so small a cell allows. That is in its energy. In a cell of twice the area, charge −1 didn't stay at the defect or gave no result, so it may be bound only by the small cell.", "HSE06": 2.31, "r²SCAN": 2.06}, {"member": "in charge 0, 0.2 Å into the monolayer MoS₂ from interface 1, monolayer MoS₂ under amorphous SiO₂; in charge −1, 0.1 Å into the monolayer MoS₂ from interface 1, monolayer MoS₂ under amorphous SiO₂ (started beside S10)", "note": "In HSE06's charge −2 the whole sheet has slid along the film, as only so small a cell allows. That is in its energy. In a cell of twice the area, charge −1 didn't stay at the defect or gave no result, so it may be bound only by the small cell.", "HSE06": 2.31, "r²SCAN": 2.05}, {"member": "in charge 0, 0.1 Å into the monolayer MoS₂ from interface 1, monolayer MoS₂ under amorphous SiO₂; in charge −1, 0.1 Å into the monolayer MoS₂ from interface 1, monolayer MoS₂ under amorphous SiO₂ (started beside O149)", "note": "In HSE06's charge −2 the whole sheet has slid along the film, as only so small a cell allows. That is in its energy. In a cell of twice the area, charge −1 didn't stay at the defect or gave no result, so it may be bound only by the small cell.", "HSE06": 2.31, "r²SCAN": 2.05}, {"member": "in charge 0, 7.8 Å into the amorphous SiO₂ from interface 2, monolayer MoS₂ over amorphous SiO₂; in charge −1, 7.8 Å into the amorphous SiO₂ from interface 2, monolayer MoS₂ over amorphous SiO₂ (started beside O97)", "note": "In HSE06 these two charges are never the lowest together. Its own record counts from the other face of monolayer MoS₂, whose edge differs by -0.01 eV in HSE06.", "HSE06": 1.23, "HISS": 1.52, "TASK": 1.23, "r²SCAN": 0.71}], "agreement": {"margin": 0.05, "r²SCAN against HSE06": {"on_each_member's_sign": {"agree": 5, "disagree": 0}, "on_each_pair's_order": {"agree": 4, "disagree": 0, "too_close_to_tell": 6}, "mean_difference": -0.312, "mean_absolute_difference_as_percent_of_the_mean_size": 14.9, "mean_absolute_difference_in_changes_between_members_as_percent_of_their_mean_size": 25.3}}}, {"quantity": "the formation energy of charge −1, in eV, with atoms exchanged with their elements and the Fermi level at the valence edge of monolayer MoS₂", "methods_and_checks": ["Plane-wave PAW DFT, with waves that fade out about a cutoff of 510 eV and end at 561, the one k-point (¼, ¼, ¼) and 0.01 eV of Gaussian smearing. The meta-GGA r²SCAN and the screened hybrid HSE06 each relaxed all the atoms, at a fixed lattice. In this stack r²SCAN has rVV10 and HSE06 has D3(BJ), and the others have no dispersion. In the model that corrects for periodic images, the sheet has its bulk crystal's permittivities over one layer's spacing, and a further 0.6 Å of vacuum, with smoothed edges, parts it from the insulator on each side. That width was fitted to the far atoms' potentials in 58 charged states of such stacks with glasses, and in five with h-BN. Each cell is a periodic stack of 200 to 350 atoms or so, and a charge's images are corrected for in a model of layered dielectrics. Each charge has the lowest form that a search found near that site with the charge kept at the defect. Where a level lies outside the stack's gap, one of its charges is only metastable, and may lie several eV over a form that gives its carrier to the bands. A layer's band edges are calculated apart, in the same functional on a k-mesh, and lined up by the potential at its inner atoms. They are the bulk material's, and lack a thin layer's confinement, though a monolayer's are those of the lone sheet. A crystal's have r²SCAN's shift from spin–orbit coupling, which nothing else has, and a glass's lie in the tails of its bands. Against 10 measured levels of dangling bonds at Si and SiC under SiO₂, HSE06 was 0.58 eV off on average (28% of the gap). That failed our check, as it did no better between like cases than predicting no change. On Si its +1/0 levels were on average 0.31 eV too low (28%), and its 0/−1 levels 0.13 eV too high (12%). On SiC those of a C adatom over a second-layer C, which may not be the measured centre, were 2.01 eV too high (62%). Against 46 measured levels of main-group defects in bulk crystals, placed in the middle of such stacks' channels, HSE06 gave a value for 43, and was 0.13 eV off on average (7% of the gap). That missed our marks, but beat predicting no change between like cases. Against 24 measured levels of transition metals placed likewise, HSE06 was 0.18 eV off on average (13% of the gap). That passed our check. Against 9 measured levels in insulators, which are less surely assigned, HSE06 gave a value for 7, and was 0.54 eV off on average (8% of the insulator's calculated gap), mostly too low. That missed our marks, but beat predicting no change between like cases. Against 36 measured valence offsets at insulators, HSE06 was 0.73 eV off on average (36% of their size), mostly too low. That missed our marks, but beat predicting no change between like cases. HSE06's isotropic hyperfine couplings were a median of 22% from 9 measured ones. That missed our marks, but beat predicting no change between like cases."], "members": [{"member": "0.1 Å into the monolayer MoS₂ from interface 1, monolayer MoS₂ under amorphous SiO₂ (started beside O106)", "note": "In HSE06's charge −2 the whole sheet has slid along the film, as only so small a cell allows. That is in its energy. In a cell of twice the area, charge −1 didn't stay at the defect or gave no result, so it may be bound only by the small cell.", "HSE06": 1.56, "r²SCAN": 1.26}, {"member": "0.1 Å into the monolayer MoS₂ from interface 1, monolayer MoS₂ under amorphous SiO₂ (started beside O149)", "note": "In HSE06's charge −2 the whole sheet has slid along the film, as only so small a cell allows. That is in its energy. In a cell of twice the area, charge −1 didn't stay at the defect or gave no result, so it may be bound only by the small cell.", "HSE06": 1.56, "r²SCAN": 1.24}, {"member": "0.1 Å into the monolayer MoS₂ from interface 1, monolayer MoS₂ under amorphous SiO₂ (started beside O130)", "note": "In HSE06's charge −2 the whole sheet has slid along the film, as only so small a cell allows. That is in its energy. In a cell of twice the area, charge −1 didn't stay at the defect or gave no result, so it may be bound only by the small cell.", "HSE06": 1.56, "r²SCAN": 1.25}, {"member": "0.1 Å into the monolayer MoS₂ from interface 1, monolayer MoS₂ under amorphous SiO₂ (started beside S10)", "note": "In HSE06's charge −2 the whole sheet has slid along the film, as only so small a cell allows. That is in its energy. In a cell of twice the area, charge −1 didn't stay at the defect or gave no result, so it may be bound only by the small cell.", "HSE06": 1.56, "r²SCAN": 1.24}, {"member": "7.8 Å into the amorphous SiO₂ from interface 2, monolayer MoS₂ over amorphous SiO₂ (started beside O97)", "note": "Its own record counts from the other face of monolayer MoS₂, whose edge differs by -0.01 eV in HSE06.", "HSE06": 2.58, "HISS": 3.03, "r²SCAN": 1.96}], "agreement": {"margin": 0.05, "all methods": {"on_each_member's_sign": {"agree": 5, "disagree": 0}, "on_each_pair's_order": {"agree": 4, "disagree": 0, "too_close_to_tell": 6}}, "r²SCAN against HSE06": {"on_each_member's_sign": {"agree": 5, "disagree": 0}, "on_each_pair's_order": {"agree": 4, "disagree": 0, "too_close_to_tell": 6}, "mean_difference": -0.374, "mean_absolute_difference_as_percent_of_the_mean_size": 21.2, "mean_absolute_difference_in_changes_between_members_as_percent_of_their_mean_size": 31.9}}}, {"quantity": "the level −1/−2, in eV over the valence edge of monolayer MoS₂", "methods_and_checks": ["Plane-wave PAW DFT, with waves that fade out about a cutoff of 510 eV and end at 561, the one k-point (¼, ¼, ¼) and 0.01 eV of Gaussian smearing. The meta-GGA r²SCAN and the screened hybrid HSE06 each relaxed all the atoms, at a fixed lattice. In this stack r²SCAN has rVV10 and HSE06 has D3(BJ), and the others have no dispersion. In the model that corrects for periodic images, the sheet has its bulk crystal's permittivities over one layer's spacing, and a further 0.6 Å of vacuum, with smoothed edges, parts it from the insulator on each side. That width was fitted to the far atoms' potentials in 58 charged states of such stacks with glasses, and in five with h-BN. Each cell is a periodic stack of 200 to 350 atoms or so, and a charge's images are corrected for in a model of layered dielectrics. Each charge has the lowest form that a search found near that site with the charge kept at the defect. Where a level lies outside the stack's gap, one of its charges is only metastable, and may lie several eV over a form that gives its carrier to the bands. A layer's band edges are calculated apart, in the same functional on a k-mesh, and lined up by the potential at its inner atoms. They are the bulk material's, and lack a thin layer's confinement, though a monolayer's are those of the lone sheet. A crystal's have r²SCAN's shift from spin–orbit coupling, which nothing else has, and a glass's lie in the tails of its bands. Against 10 measured levels of dangling bonds at Si and SiC under SiO₂, HSE06 was 0.58 eV off on average (28% of the gap). That failed our check, as it did no better between like cases than predicting no change. On Si its +1/0 levels were on average 0.31 eV too low (28%), and its 0/−1 levels 0.13 eV too high (12%). On SiC those of a C adatom over a second-layer C, which may not be the measured centre, were 2.01 eV too high (62%). Against 46 measured levels of main-group defects in bulk crystals, placed in the middle of such stacks' channels, HSE06 gave a value for 43, and was 0.13 eV off on average (7% of the gap). That missed our marks, but beat predicting no change between like cases. Against 24 measured levels of transition metals placed likewise, HSE06 was 0.18 eV off on average (13% of the gap). That passed our check. Against 9 measured levels in insulators, which are less surely assigned, HSE06 gave a value for 7, and was 0.54 eV off on average (8% of the insulator's calculated gap), mostly too low. That missed our marks, but beat predicting no change between like cases. Against 36 measured valence offsets at insulators, HSE06 was 0.73 eV off on average (36% of their size), mostly too low. That missed our marks, but beat predicting no change between like cases. HSE06's isotropic hyperfine couplings were a median of 22% from 9 measured ones. That missed our marks, but beat predicting no change between like cases."], "members": [{"member": "in charge −1, 0.1 Å into the monolayer MoS₂ from interface 1, monolayer MoS₂ under amorphous SiO₂; in charge −2, 0.0 Å into the monolayer MoS₂ from interface 1, monolayer MoS₂ under amorphous SiO₂ (started beside O106)", "note": "In HSE06's charge −2 the whole sheet has slid along the film, as only so small a cell allows. That is in its energy. In a cell of twice the area, charge −1 didn't stay at the defect or gave no result, so it may be bound only by the small cell.", "HSE06": 2.62, "r²SCAN": 2.25}, {"member": "in charge −1, 0.1 Å into the monolayer MoS₂ from interface 1, monolayer MoS₂ under amorphous SiO₂; in charge −2, 0.0 Å into the monolayer MoS₂ from interface 1, monolayer MoS₂ under amorphous SiO₂ (started beside O149)", "note": "In HSE06's charge −2 the whole sheet has slid along the film, as only so small a cell allows. That is in its energy. In a cell of twice the area, charge −1 didn't stay at the defect or gave no result, so it may be bound only by the small cell.", "HSE06": 2.62, "r²SCAN": 2.27}, {"member": "in charge −1, 0.1 Å into the monolayer MoS₂ from interface 1, monolayer MoS₂ under amorphous SiO₂; in charge −2, 0.0 Å into the monolayer MoS₂ from interface 1, monolayer MoS₂ under amorphous SiO₂ (started beside O130)", "note": "In HSE06's charge −2 the whole sheet has slid along the film, as only so small a cell allows. That is in its energy. In a cell of twice the area, charge −1 didn't stay at the defect or gave no result, so it may be bound only by the small cell.", "HSE06": 2.62, "r²SCAN": 2.27}, {"member": "in charge −1, 0.1 Å into the monolayer MoS₂ from interface 1, monolayer MoS₂ under amorphous SiO₂; in charge −2, 0.0 Å into the monolayer MoS₂ from interface 1, monolayer MoS₂ under amorphous SiO₂ (started beside S10)", "note": "In HSE06's charge −2 the whole sheet has slid along the film, as only so small a cell allows. That is in its energy. In a cell of twice the area, charge −1 didn't stay at the defect or gave no result, so it may be bound only by the small cell.", "HSE06": 2.62, "r²SCAN": 2.27}, {"member": "in charge −1, 7.8 Å into the amorphous SiO₂ from interface 2, monolayer MoS₂ over amorphous SiO₂; in charge −2, 7.7 Å into the amorphous SiO₂ from interface 2, monolayer MoS₂ over amorphous SiO₂ (started beside O97)", "note": "In HSE06 these two charges are never the lowest together. Its own record counts from the other face of monolayer MoS₂, whose edge differs by -0.01 eV in HSE06.", "HSE06": 0.81, "HISS": 0.79, "TASK": 0.36, "r²SCAN": 0.67}], "agreement": {"margin": 0.05, "r²SCAN against HSE06": {"on_each_member's_sign": {"agree": 5, "disagree": 0}, "on_each_pair's_order": {"agree": 4, "disagree": 0, "too_close_to_tell": 6}, "mean_difference": -0.312, "mean_absolute_difference_as_percent_of_the_mean_size": 13.8, "mean_absolute_difference_in_changes_between_members_as_percent_of_their_mean_size": 12.7}}}, {"quantity": "the formation energy of charge −2, in eV, with atoms exchanged with their elements and the Fermi level at the valence edge of monolayer MoS₂", "methods_and_checks": ["Plane-wave PAW DFT, with waves that fade out about a cutoff of 510 eV and end at 561, the one k-point (¼, ¼, ¼) and 0.01 eV of Gaussian smearing. The meta-GGA r²SCAN and the screened hybrid HSE06 each relaxed all the atoms, at a fixed lattice. In this stack r²SCAN has rVV10 and HSE06 has D3(BJ), and the others have no dispersion. In the model that corrects for periodic images, the sheet has its bulk crystal's permittivities over one layer's spacing, and a further 0.6 Å of vacuum, with smoothed edges, parts it from the insulator on each side. That width was fitted to the far atoms' potentials in 58 charged states of such stacks with glasses, and in five with h-BN. Each cell is a periodic stack of 200 to 350 atoms or so, and a charge's images are corrected for in a model of layered dielectrics. Each charge has the lowest form that a search found near that site with the charge kept at the defect. Where a level lies outside the stack's gap, one of its charges is only metastable, and may lie several eV over a form that gives its carrier to the bands. A layer's band edges are calculated apart, in the same functional on a k-mesh, and lined up by the potential at its inner atoms. They are the bulk material's, and lack a thin layer's confinement, though a monolayer's are those of the lone sheet. A crystal's have r²SCAN's shift from spin–orbit coupling, which nothing else has, and a glass's lie in the tails of its bands. Against 10 measured levels of dangling bonds at Si and SiC under SiO₂, HSE06 was 0.58 eV off on average (28% of the gap). That failed our check, as it did no better between like cases than predicting no change. On Si its +1/0 levels were on average 0.31 eV too low (28%), and its 0/−1 levels 0.13 eV too high (12%). On SiC those of a C adatom over a second-layer C, which may not be the measured centre, were 2.01 eV too high (62%). Against 46 measured levels of main-group defects in bulk crystals, placed in the middle of such stacks' channels, HSE06 gave a value for 43, and was 0.13 eV off on average (7% of the gap). That missed our marks, but beat predicting no change between like cases. Against 24 measured levels of transition metals placed likewise, HSE06 was 0.18 eV off on average (13% of the gap). That passed our check. Against 9 measured levels in insulators, which are less surely assigned, HSE06 gave a value for 7, and was 0.54 eV off on average (8% of the insulator's calculated gap), mostly too low. That missed our marks, but beat predicting no change between like cases. Against 36 measured valence offsets at insulators, HSE06 was 0.73 eV off on average (36% of their size), mostly too low. That missed our marks, but beat predicting no change between like cases. HSE06's isotropic hyperfine couplings were a median of 22% from 9 measured ones. That missed our marks, but beat predicting no change between like cases."], "members": [{"member": "0.0 Å into the monolayer MoS₂ from interface 1, monolayer MoS₂ under amorphous SiO₂ (started beside O149)", "note": "In HSE06's charge −2 the whole sheet has slid along the film, as only so small a cell allows. That is in its energy. In a cell of twice the area, charge −1 didn't stay at the defect or gave no result, so it may be bound only by the small cell.", "HSE06": 4.18, "r²SCAN": 3.51}, {"member": "0.0 Å into the monolayer MoS₂ from interface 1, monolayer MoS₂ under amorphous SiO₂ (started beside O130)", "note": "In HSE06's charge −2 the whole sheet has slid along the film, as only so small a cell allows. That is in its energy. In a cell of twice the area, charge −1 didn't stay at the defect or gave no result, so it may be bound only by the small cell.", "HSE06": 4.18, "r²SCAN": 3.51}, {"member": "0.0 Å into the monolayer MoS₂ from interface 1, monolayer MoS₂ under amorphous SiO₂ (started beside O106)", "note": "In HSE06's charge −2 the whole sheet has slid along the film, as only so small a cell allows. That is in its energy. In a cell of twice the area, charge −1 didn't stay at the defect or gave no result, so it may be bound only by the small cell.", "HSE06": 4.18, "r²SCAN": 3.51}, {"member": "0.0 Å into the monolayer MoS₂ from interface 1, monolayer MoS₂ under amorphous SiO₂ (started beside S10)", "note": "In HSE06's charge −2 the whole sheet has slid along the film, as only so small a cell allows. That is in its energy. In a cell of twice the area, charge −1 didn't stay at the defect or gave no result, so it may be bound only by the small cell.", "HSE06": 4.18, "r²SCAN": 3.51}, {"member": "7.7 Å into the amorphous SiO₂ from interface 2, monolayer MoS₂ over amorphous SiO₂ (started beside O97)", "note": "Its own record counts from the other face of monolayer MoS₂, whose edge differs by -0.01 eV in HSE06.", "HSE06": 3.4, "HISS": 3.83, "r²SCAN": 2.64}], "agreement": {"margin": 0.05, "all methods": {"on_each_member's_sign": {"agree": 5, "disagree": 0}, "on_each_pair's_order": {"agree": 4, "disagree": 0, "too_close_to_tell": 6}}, "r²SCAN against HSE06": {"on_each_member's_sign": {"agree": 5, "disagree": 0}, "on_each_pair's_order": {"agree": 4, "disagree": 0, "too_close_to_tell": 6}, "mean_difference": -0.688, "mean_absolute_difference_as_percent_of_the_mean_size": 17.1, "mean_absolute_difference_in_changes_between_members_as_percent_of_their_mean_size": 11.5}}}]}